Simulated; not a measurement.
{"formula": "Si", "space_group": "P6_3/mmc", "property": "electric field gradients and quadrupole couplings", "method": {"name": "r²SCAN", "program": "dft", "known_error": "In our tests on 74 crystals, 83 quadrupole couplings of various elements lay typically 10% from the measured ones, and within 25% four times in five, though small ones can be far off."}, "notes": ["The gradients are for atoms at rest. Vzz is the tensor's principal value of largest size."], "caution": "The crystal's structure or ground state is in some doubt; see the notes after the results.", "structure": {"cell": {"a": 3.832, "c": 6.341}, "sites": [["Si", "4f", "1/3", "2/3", 0.0631]], "relaxed_in": "r²SCAN", "starting_structure": "a calculated one from the Materials Project"}, "values": {"sites": {"Si": {"Vzz_1e21_V_per_m2": 0.39, "asymmetry": 0.0, "Vzz_axis": "along c (towards a neighbouring Si)"}}}, "ground_state": {"method": "r²SCAN", "program": "dft", "energy_above_hull_meV_per_atom": 13, "magnetic_order": "none"}, "notes_on_the_results": {"notes": ["By Löwdin's projections, Si's p orbital along the axis of Vzz holds 0.93 electrons, and the two across it 0.94 each on average. These counts move charge from anions to cations, so they compare only between sites with like neighbours, and to about 0.03 electron. So small an imbalance says little about the gradient.", "The remaining notes are on the crystal's structure and ground state.", "Another structure of this formula, a measured one (COD 4104917) in space group Fd-3m, lies 13 meV per atom below the crystal.", "At its size, the gap in r²SCAN is typically 20 to 40% too narrow, by our tests, and can be under half the real one."]}, "run_times": {"this_property": ["r²SCAN single point with electric field gradients (4 atoms, 600 k-points): 2 s on 4 vCPUs (AMD EPYC).", "r²SCAN single point (4 atoms, 600 k-points): 1 s on 4 vCPUs (AMD EPYC).", "Together these used 12 vCPU-seconds."]}}